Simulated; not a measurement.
{"formula": "Mg3Rh2Ag", "space_group": "P4/mmm", "property": "optical response and colour of a metal", "method": {"name": "r²SCAN", "program": "dft", "known_error": "In our tests on 21 metals, its reflectance near 633 nm missed the measured one by 4 percentage points in the median, but by 19 to 28 in copper, TiN and AuAl₂, and in an earlier test by 38 in VN."}, "notes": ["The spectrum is that of independent particles, without local fields or spin–orbit coupling. The free electrons' damping isn't calculated, but taken as 0.1 eV. The transitions between bands are smeared by 0.1 eV, and their lifetimes, which would smooth peaks and dips, are left out.", "A reflectance is a flat surface's at normal incidence, and the colour is that of its mirror reflection in daylight. They and ε are means over polarisations. The film is free-standing and has that mean ε, and the sunlight is AM1.5G. The sphere is far smaller than the wavelength, and a value for a range is a mean over photon energy.", "The lowest plasmon is taken as the first energy at which ε₁ rises through zero with an ε₂ under 2, or under 5 if that zero is sharp. The strongest peak of energy loss can lie far higher. Over 8 eV ε₁ often grazes zero, so the plasmon can be many eV wide, and another zero could have counted. Its energy hasn't been tested against measurement."], "structure": {"cell": {"a": 3.179, "c": 9.331}, "sites": [["Mg", "1a", 0, 0, 0], ["Mg", "2g", 0, 0, 0.3124], ["Rh", "2h", 0.5, 0.5, 0.1639], ["Ag", "1d", 0.5, 0.5, 0.5]], "relaxed_in": "r²SCAN", "starting_structure": "a calculated one from the Open Quantum Materials Database"}, "values": {"unscreened_plasma_energy_of_free_electrons_eV": 5.21, "polarisation_of_plasmon_and_onset": "none, as they are those of the mean ε", "lowest_plasmon_eV": 14.51, "interband_onset_eV": null, "reflectance_percent": {"450 nm": 55, "550 nm": 61, "633 nm": 69, "650 nm": 69}, "permittivity_at_633_nm": {"ε1": -12, "ε2": 14}, "interband_ε2": {"0.5 eV": 44, "0.75 eV": 44, "1 eV": 46, "1.25 eV": 31, "1.5 eV": 23, "2 eV": 13, "3 eV": 8.1, "5 eV": 3.7}, "plasmonic_quality_−ε1/ε2_at_633_nm": 0.83, "colour_CIELAB": {"L*": 83, "a*": 2, "b*": 6, "C*": 7}, "sunlight_absorbed_by_an_opaque_piece_percent": 33, "daylight_through_a_10_nm_film_percent": 32, "width_of_hyperbolic_range_eV": 0.0, "absorption_of_a_small_sphere_in_water_um2_per_um3": {"400 to 700 nm": 24, "700 to 1350 nm": 4.2}, "mean_interband_ε2_from_800_to_2500_nm": 38}, "ground_state": {"method": "r²SCAN", "program": "dft", "energy_above_hull_meV_per_atom": 15, "magnetic_order": "none"}, "notes_on_the_results": {"notes": ["The free electrons' plasma energy is 5.21 eV (5.2 across c and 5.3 along c). The mean ε₁ first rises through zero at 7.05 eV, but with an ε₂ of 2.4 that is too damped to count as a plasmon. With such a loss a zero counts only if its width is under a fifth of its energy, and this one's width is 2.30 eV. The lowest zero that is sharp, or has little loss, is the plasmon at 14.51 eV.", "Up to 8 eV, the mean ε₂ of the transitions between bands has local peaks of 54 at 0.9 eV and 9.4 at 3.7 eV. It is already over 1 at 0.3 eV, the lowest energy that is looked at, so no onset is given. A clear window, in which it stays under 1 just above the plasmon, is looked for only where the plasmon lies under 5 eV.", "The absorption of a small sphere of it in water has no strong, clear peak between 0.5 and 5 eV, but rises to 134 μm² per μm³ by 5 eV. The sphere's plasmon needs ε₁ near −3.5 and a small ε₂.", "From 6.92 eV to 7.26 eV, ε₁ is negative for one polarisation and positive for another, and that is the widest of several such stretches. But to count as hyperbolic it has to be larger in size than ε₂ in both, and no such range is 0.05 eV wide. Within that stretch it comes nearest at 7.13 eV, where ε is 0.38 + 2.5i across c and −0.30 + 2.1i along c.", "The remaining notes are on the crystal's structure and ground state.", "The crystal lies 15 meV per atom above another structure of this formula, one from Alexandria in space group Cmmm."]}, "run_times": {"this_property": ["r²SCAN single point with independent-particle optics (6 atoms, 588 k-points, 147-point k-mesh for the optics, 82 bands, k·p interpolation between the k-points): 29 s on 4 vCPUs (AMD EPYC)."]}}